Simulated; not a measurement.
{"material": "amorphous Ge₄₉In₁₄Se₃₇", "family": "infrared chalcogenide glasses", "design": {"base": "Ge", "second": "Se", "second_percent": 37, "third": "In", "third_percent": 14, "fourth": null, "fourth_percent": 0}, "nominal_atomic_percent": {"Ge": 49.0, "In": 14.0, "Se": 37.0}, "method": "One cell of this glass, which learned potentials quenched from the melt and DFT then relaxed. One cell's values scatter about the glass's. The melts were cooled under a load, which was chosen to bring six trial glasses near their measured densities. So fast a quench leaves more disorder than a real glass has, and the composition may really crystallise or unmix. The cells were relaxed in r²SCAN+rVV10 at one k-point, without spin, first by VASP and then more tightly by our DFT code, which moved this cell's atoms by up to 0.76 Å. The density, the neighbours, the spectrum and HSE06's levels are our DFT code's, of the cells as it left them. The moduli, the formation energy and any dielectric constant are VASP's, of the cells as VASP had left them. A cell counts as relaxed if no force is over 0.15 eV/Å. A learned potential proposes how the ions follow a strain or a field, and directions in which it slides are pinned. That can leave one cell's modulus a fifth too high. The moduli are Voigt's averages, an upper bound. Neighbours are counted within 0.4 Å of the sum of their covalent radii but not across four-membered rings, and their means are over the atoms. The mean bond length averages each kind of bond's median. The formation energy is from the elements' crystals and molecules, whose runs had their own cutoff and k-meshes, with no correction. The electrons' responses are plain r²SCAN's. The spectrum is our DFT code's, of independent electrons on a 2×2×2 mesh, with the empty bands raised by HSE06's shift. Tauc's line is fitted where α is 100,000 to 400,000 per cm. The index is at 1550 nm, from that spectrum alone. The index leaves out the defects' absorption, below the Tauc gap or under 0.25 eV in r²SCAN. A nearly gapless cell's index can be a fifth from the others'. In plain r²SCAN this cell's gap is 0.47 eV at Γ, but 0.32 eV on the spectrum's mesh, so a gap at Γ overstates its band gap.", "check_against_measurements": {"summary": "Against measurements on chalcogenide films and glasses, this method's mean error, and its root-mean-square error in a change, were: density 3% low and 4% (32 cases, and 1 with no value); Young's modulus 14% low and 20% (32 cases); index 7% high and 11% (18 cases); dielectric constant κ 4% high and 24% (8 cases, and 2 with no value); Tauc gap 22% low and 29% (27 cases). Over amorphous materials of all sorts, they were 1% high and 2% for 50 bond lengths, and 1% high and 13% for 53 coordination numbers. Between like materials the Tauc gap did no better than predicting no change. There were too few cases to judge dielectric constant κ. No formation energy or thermal conductivity was compared. The check didn't have our DFT code's relaxation, spectra and levels, so the errors with those are untested.", "properties": {"density": {"bar": "met", "least_change_taken_as_resolved": "10%"}, "Young's modulus": {"bar": "missed, with an error in a change of 20%, against a bar of 13% and 44% for predicting no change", "least_change_taken_as_resolved": "22%"}, "refractive index": {"bar": "missed, with an error in a change of 11%, against a bar of 3.5% and 22% for predicting no change", "least_change_taken_as_resolved": "13%"}, "mean bond length": {"bar": "missed, with an error in a change of 2.7% among films, against a bar of 2% and 22% for predicting no change", "least_change_taken_as_resolved": "4%"}, "mean coordination number": {"bar": "missed, with an error in a change of 13% (15% among films), against a bar of 10% and 69% for predicting no change", "least_change_taken_as_resolved": "17%"}}, "failed": {"Tauc gap, between like materials": "an error in a change of 29%, against a bar of 9% and 24% for predicting no change"}}, "atoms_in_the_cell": {"Ge": 49, "In": 14, "Se": 37}, "density_g_per_cm3": 5.19, "youngs_modulus_gpa": null, "mean_coordination": 3.46, "mean_bond_length_angstrom": 2.545, "formation_energy_ev_per_atom": -0.146, "static_dielectric_constant": null, "refractive_index": 4.074, "tauc_gap_ev": 0.626, "bulk_modulus_gpa": null, "shear_modulus_gpa": null, "electronic_dielectric_constant": null, "hse06_gap_between_levels_at_gamma_ev": 0.679, "failures": [], "structure_from_the_learned_potential": {"cubic_cell_side_angstrom": 13.774, "positions_angstrom": {"Ge": [[0.32, 8.919, 10.993], [1.246, 12.286, 8.814], [10.099, 7.831, 6.687], [5.535, 7.341, 6.151], [6.33, 10.059, 11.056], [3.997, 5.624, 5.001], [4.654, 2.237, 6.713], [3.063, 12.48, 10.408], [3.195, 2.107, 12.716], [11.517, 10.342, 3.328], [7.925, 12.485, 2.562], [11.941, 8.868, 5.401], [13.265, 4.436, 13.544], [12.159, 12.5, 4.412], [12.959, 13.462, 9.65], [7.988, 8.849, 9.647], [3.01, 2.285, 8.623], [12.58, 1.08, 7.695], [0.822, 12.207, 4.63], [4.314, 13.589, 6.25], [4.679, 10.947, 9.498], [1.247, 0.592, 12.961], [4.778, 1.679, 2.88], [11.64, 5.63, 1.337], [7.338, 13.758, 4.686], [1.911, 13.171, 6.602], [4.918, 1.129, 0.414], [11.059, 13.488, 6.337], [9.65, 12.133, 8.012], [1.983, 12.044, 12.543], [11.299, 3.036, 8.264], [3.983, 0.987, 10.596], [13.416, 2.922, 3.408], [6.954, 3.098, 7.299], [0.379, 10.029, 8.734], [8.593, 9.824, 7.443], [0.232, 10.346, 13.076], [9.343, 5.595, 5.583], [1.103, 1.659, 7.071], [4.028, 6.556, 2.651], [10.598, 12.633, 10.342], [9.416, 3.144, 6.593], [3.515, 8.817, 9.108], [9.192, 4.863, 1.341], [12.806, 0.569, 2.928], [5.734, 12.021, 7.53], [6.756, 4.857, 0.166], [3.784, 3.157, 4.602], [1.397, 3.126, 5.119]], "In": [[2.475, 4.974, 12.601], [13.555, 7.207, 3.906], [6.12, 8.467, 13.15], [7.467, 6.174, 9.933], [10.653, 3.138, 10.789], [1.571, 9.699, 1.535], [8.758, 2.227, 1.563], [5.935, 12.387, 0.711], [11.025, 6.865, 9.065], [6.711, 0.866, 10.494], [8.199, 8.38, 2.323], [9.82, 10.912, 12.398], [12.653, 0.488, 0.326], [0.921, 5.834, 8.491]], "Se": [[7.285, 12.016, 12.077], [12.032, 11.524, 0.035], [8.164, 5.922, 3.337], [5.434, 8.521, 1.996], [9.81, 5.592, 11.113], [12.414, 4.981, 7.39], [5.719, 6.055, 12.072], [1.66, 10.032, 4.113], [11.405, 2.738, 13.312], [7.549, 13.5, 8.125], [7.016, 2.254, 3.636], [2.649, 8.327, 11.296], [11.93, 7.948, 1.743], [1.401, 13.758, 2.892], [4.767, 13.154, 3.905], [11.89, 4.794, 3.666], [12.329, 10.445, 7.274], [4.685, 4.605, 1.417], [8.801, 8.513, 13.599], [9.014, 10.487, 3.635], [1.713, 8.417, 7.533], [6.744, 3.539, 9.632], [7.19, 5.568, 6.829], [2.766, 4.456, 9.619], [6.674, 10.437, 6.071], [9.362, 0.865, 11.107], [3.604, 11.049, 0.28], [0.925, 3.411, 1.476], [6.845, 2.432, 13.333], [10.258, 9.206, 10.376], [0.308, 1.409, 10.858], [9.912, 1.403, 5.006], [13.237, 6.707, 10.626], [4.89, 7.007, 8.526], [1.597, 5.557, 5.614], [1.81, 7.048, 1.797], [9.529, 13.569, 1.148]]}}, "structure_relaxed_by_dft": {"cubic_cell_side_angstrom": 13.729, "positions_angstrom": {"Ge": [[0.43, 8.858, 10.955], [1.195, 12.213, 8.859], [9.83, 7.781, 6.807], [5.389, 7.323, 6.008], [6.224, 10.062, 11.14], [3.825, 5.605, 4.93], [4.68, 2.215, 6.807], [3.092, 12.423, 10.351], [3.106, 2.123, 12.742], [11.6, 10.29, 3.409], [7.928, 12.222, 2.525], [11.725, 8.73, 5.477], [13.474, 4.26, 13.53], [12.097, 12.423, 4.549], [12.876, 13.441, 9.735], [8.045, 9.071, 9.745], [2.958, 2.274, 8.629], [12.505, 1.178, 7.849], [0.793, 12.087, 4.695], [4.275, 13.548, 6.319], [4.698, 10.861, 9.407], [1.305, 0.461, 13.029], [4.815, 1.71, 2.935], [11.727, 5.322, 1.278], [7.434, 13.632, 4.638], [1.872, 13.081, 6.648], [4.819, 1.089, 0.471], [11.046, 13.556, 6.43], [9.569, 12.245, 8.031], [2.133, 11.934, 12.515], [11.209, 3.171, 8.309], [3.913, 1.025, 10.587], [13.425, 2.799, 3.422], [6.96, 3.242, 7.197], [0.421, 9.93, 8.705], [8.645, 9.934, 7.503], [0.372, 10.269, 13.013], [9.3, 5.695, 5.256], [1.064, 1.621, 7.119], [3.799, 6.422, 2.58], [10.468, 12.715, 10.349], [9.428, 3.352, 6.532], [3.659, 8.673, 9.016], [9.346, 4.756, 0.743], [12.75, 0.475, 2.944], [5.757, 11.985, 7.497], [6.545, 4.951, 0.17], [3.821, 3.139, 4.696], [1.407, 3.0, 5.145]], "In": [[2.499, 5.083, 12.599], [13.42, 7.073, 4.078], [5.728, 8.583, 13.34], [7.443, 6.441, 10.142], [10.532, 3.331, 10.814], [1.525, 9.571, 1.617], [8.855, 2.173, 1.313], [5.899, 12.334, 0.72], [10.96, 7.095, 9.212], [6.619, 1.177, 10.49], [9.313, 8.162, 1.969], [9.575, 11.273, 12.531], [12.658, 0.277, 0.344], [0.85, 5.804, 8.51]], "Se": [[6.966, 12.223, 11.922], [12.084, 11.367, 13.689], [8.249, 5.924, 2.666], [5.207, 8.293, 2.191], [9.797, 5.781, 11.293], [12.298, 5.128, 7.4], [5.479, 6.269, 11.982], [1.597, 9.874, 4.189], [11.581, 2.598, 13.147], [7.476, 13.562, 8.103], [7.14, 2.134, 3.505], [2.759, 8.269, 11.214], [11.9, 7.722, 1.588], [1.408, 13.549, 2.88], [4.843, 13.127, 4.0], [11.952, 4.685, 3.654], [12.454, 10.377, 7.132], [4.381, 4.475, 1.355], [8.436, 8.92, 13.432], [9.078, 10.227, 3.568], [1.785, 8.324, 7.519], [6.709, 3.866, 9.494], [6.854, 5.294, 5.764], [2.677, 4.431, 9.632], [6.793, 10.473, 6.024], [9.247, 1.067, 11.052], [3.657, 10.85, 0.343], [1.068, 3.198, 1.541], [6.686, 2.359, 13.269], [10.308, 9.476, 10.508], [0.447, 1.32, 10.895], [9.956, 1.501, 5.076], [13.241, 6.666, 10.71], [5.01, 6.825, 8.423], [1.462, 5.432, 5.634], [1.515, 6.913, 1.887], [9.504, 13.281, 1.043]]}}, "structure_as_vasp_had_left_it": {"cubic_cell_side_angstrom": 13.749, "positions_angstrom": {"Ge": [[0.37, 8.885, 10.979], [1.189, 12.278, 8.854], [9.854, 7.847, 6.651], [5.484, 7.337, 6.038], [6.244, 10.055, 11.125], [3.943, 5.615, 4.897], [4.709, 2.258, 6.801], [3.069, 12.454, 10.375], [3.086, 2.124, 12.782], [11.699, 10.31, 3.364], [7.982, 12.309, 2.581], [11.818, 8.814, 5.462], [13.425, 4.33, 13.573], [12.195, 12.407, 4.552], [12.889, 13.519, 9.719], [8.0, 9.029, 9.662], [3.001, 2.292, 8.662], [12.528, 1.192, 7.791], [0.874, 12.119, 4.677], [4.31, 13.6, 6.325], [4.682, 10.885, 9.432], [1.24, 0.485, 13.041], [4.825, 1.667, 2.947], [11.708, 5.312, 1.392], [7.48, 13.708, 4.711], [1.907, 13.144, 6.643], [4.827, 1.084, 0.474], [11.105, 13.469, 6.439], [9.581, 12.24, 8.055], [2.07, 11.969, 12.531], [11.163, 3.153, 8.186], [3.926, 1.019, 10.632], [13.478, 2.799, 3.455], [7.017, 3.158, 7.232], [0.4, 9.995, 8.744], [8.651, 9.957, 7.447], [0.302, 10.3, 13.042], [9.417, 5.652, 5.19], [1.098, 1.669, 7.136], [3.809, 6.455, 2.56], [10.509, 12.725, 10.361], [9.421, 3.226, 6.339], [3.6, 8.7, 9.062], [9.322, 4.81, 0.849], [12.771, 0.473, 2.956], [5.764, 12.012, 7.511], [6.503, 4.98, 0.148], [3.862, 3.151, 4.668], [1.457, 3.044, 5.159]], "In": [[2.475, 5.105, 12.665], [13.527, 7.123, 4.122], [5.775, 8.554, 13.299], [7.371, 6.376, 10.025], [10.476, 3.315, 10.712], [1.533, 9.636, 1.615], [8.855, 2.218, 1.346], [5.916, 12.332, 0.777], [10.92, 7.033, 9.072], [6.639, 1.077, 10.575], [9.273, 8.166, 2.069], [9.644, 11.124, 12.455], [12.581, 0.367, 0.335], [0.858, 5.824, 8.542]], "Se": [[7.047, 12.165, 11.998], [12.036, 11.395, 0.005], [8.221, 5.901, 2.873], [5.241, 8.307, 2.138], [9.753, 5.773, 11.195], [12.34, 5.111, 7.366], [5.441, 6.238, 11.951], [1.7, 9.908, 4.201], [11.527, 2.69, 13.115], [7.49, 13.566, 8.168], [7.138, 2.173, 3.536], [2.695, 8.28, 11.259], [11.88, 7.714, 1.69], [1.39, 13.529, 2.788], [4.787, 13.143, 3.991], [12.039, 4.713, 3.763], [12.419, 10.435, 7.208], [4.351, 4.49, 1.346], [8.506, 8.796, 13.452], [9.169, 10.315, 3.595], [1.734, 8.379, 7.546], [6.747, 3.72, 9.549], [7.182, 5.535, 6.418], [2.658, 4.42, 9.709], [6.794, 10.537, 5.99], [9.287, 1.008, 11.125], [3.636, 10.877, 0.299], [1.024, 3.209, 1.517], [6.688, 2.394, 13.307], [10.275, 9.412, 10.419], [0.425, 1.38, 10.895], [9.944, 1.279, 4.993], [13.186, 6.705, 10.675], [4.891, 6.824, 8.429], [1.586, 5.473, 5.671], [1.52, 6.955, 1.889], [9.489, 13.375, 1.04]]}}, "notes_on_the_results": {"why_null": "Values of youngs_modulus_gpa, bulk_modulus_gpa, shear_modulus_gpa, static_dielectric_constant and electronic_dielectric_constant that aren't known to be sound are left out."}, "run_times": ["melt and quench on a learned NEP in LAMMPS, and an anneal on PET-MAD-S 1.6, 6 runs (100 atoms): 802 to 898 s each on 4 vCPUs (Intel Xeon).", "r²SCAN+rVV10 relaxation in our DFT code, 6 runs (100 atoms): 88 to 205 s each on 8 vCPUs (AMD EPYC, Intel Xeon).", "r²SCAN optical spectrum and HSE06 levels in our DFT code, 6 runs (100 atoms): 96 to 187 s each on 16 vCPUs (AMD EPYC)."]}